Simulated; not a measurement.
{"defect": "a vacancy of Ge", "place": "7.5 Å into the Si₀.₇₅Ge₀.₂₅ from interface 1, the (001) interface of Si₀.₇₅Ge₀.₂₅ under Si", "stack": "Si on Si₀.₇₅Ge₀.₂₅(001)", "series": ["the vacancy at site 70 in a stack of Si₀.₇₅Ge₀.₂₅ on Si(001), and in stacks of the same bonding, by the lattice in the plane"], "model": "The clean cell has 240 atoms and is 12.3 × 12.3 Å in the plane. It repeats 16 Å of Si₀.₇₅Ge₀.₂₅ and 16 Å of Si, with no vacuum. The cell is a coherent (001) superlattice of 16 Å of Si₀.₇₅Ge₀.₂₅ and 16 Å of Si, with Si₀.₇₅Ge₀.₂₅'s r²SCAN lattice constant in the plane (a = 5.495 Å). The Si is stretched by 0.9%. The alloy is quasi-random, with nearly its mean composition in each plane, and its band edges are those of a small cell that was chosen to match larger random ones'. It was built from the ideal lattices, and r²SCAN relaxed its atoms and, with the alloy ordered, its period.", "method": "Plane-wave PAW DFT in our DFT code, with waves that fade out about a cutoff of 510 eV and end at 561, the one k-point (¼, ¼, ¼) and 0.01 eV of Gaussian smearing. The meta-GGA r²SCAN and the screened hybrid HSE06 each relaxed all the atoms, at a fixed lattice. The learned potential PET-MAD, which knows no charge, relaxed 68 starts near this site and proposed 28 forms. Rough neutral single points, and then the relaxed states' orbitals, suggested which charges could be stable with the Fermi level between about -0.2 and 1.1 eV on HSE06's scale below. No charge past ±4 was tried, nor past ±2 in a cell that differs from the clean one only by an O atom or an added H. r²SCAN relaxed the likeliest forms, and some that were built by rule, with the charge +2, +1, 0, −1, −2, −3 or −4. In each charge that it held, it also relaxed any new form among the lowest two that another learned potential found from those forms and 32 or more distortions. That search had two rounds, whose starts and forms are counted together, repeats included. The second had more and other distortions, and handed up to twice as many forms to r²SCAN. Forms in which two of the alloy's own unlike atoms had changed places were dropped, and the lowest were relaxed again with those changed back. HSE06 relaxed the lowest of them and further starts, with the charge +2, +1, 0, −1, −2 or −3. Each charge's lowest state was then solved again, in every functional, with a free spin and a search for lower electronic states. A charge counts only if it stays at the defect. Its periodic images are removed by this study's own solution of Komsa and Pasquarello's model, with a Gaussian charge and a fitted dipole between layers of calculated permittivity, lined up at the far atoms. As a check, HSE06 relaxed each state again in a cell of twice the area, without that search. A layer's band edges are calculated apart, in the same functional on a k-mesh, and lined up by the potential at its inner atoms. They are the bulk material's, and lack a thin layer's confinement, though a monolayer's are those of the lone sheet. A crystal's have r²SCAN's shift from spin–orbit coupling, which nothing else has, and a glass's lie in the tails of its bands. No energy has vibrations or temperature.", "known_errors": "Against 10 measured levels of dangling bonds at Si and SiC under SiO₂, HSE06 was 0.58 eV off on average (28% of the gap). That failed our check, as it did no better between like cases than predicting no change. On Si its +1/0 levels were on average 0.31 eV too low (28%), and its 0/−1 levels 0.13 eV too high (12%). On SiC those of a C adatom over a second-layer C, which may not be the measured centre, were 2.01 eV too high (62%). Against 46 measured levels of main-group defects in bulk crystals, placed in the middle of such stacks' channels, HSE06 gave a value for 43, and was 0.13 eV off on average (7% of the gap). That missed our marks, but beat predicting no change between like cases. Against 24 measured levels of transition metals placed likewise, HSE06 was 0.18 eV off on average (13% of the gap). That passed our check. Against 7 measured valence offsets of heterojunctions, HSE06 was 0.12 eV off on average (23% of their size). That missed our marks, but beat predicting no change between like cases. HSE06's isotropic hyperfine couplings were a median of 22% from 9 measured ones. That missed our marks, but beat predicting no change between like cases. A 4×4 k-mesh moved r²SCAN's formation energies of seven defects by up to 0.03 eV (about 1%) in a stack on Si that is 12 Å wide, and a Si vacancy's by 0.18 eV (about 5%) in one of 11 Å. The search for forms had one round unless the method says two, and it can miss a lower one, above all in a glass. After one round, a harder search put some charge over 0.1 eV lower in r²SCAN in 18 of 70 random defects, by 0.55 eV on average (19% of those formation energies) and up to 1.3. After two, a third round did so in 8 of 50 others, by 0.47 eV on average (23% of those formation energies) and up to 1.0. A state with fewer than two unpaired electrons had our DFT code's light search for lower electronic states, and its standard one lowered none of 180 such states. In 139 defects, VASP's r²SCAN levels on the same structures differed by 0.02 eV on average (0.8% of the first layer's HSE06 gap).", "notes": ["In r²SCAN charge −2 lies 0.11 eV lower, by its relaxation alone, once the defect has moved to a site nearby, which isn't counted here.", "In HSE06 the conduction band of Si reaches into the gap of Si₀.₇₅Ge₀.₂₅, to 0.82 eV, so a level or a Fermi level over that lies in that band.", "At a level outside the gap of Si₀.₇₅Ge₀.₂₅, one of the two charges would in time give its carrier to those bands. It stays at the defect here, since this thin cell's gap is wider or its own atoms hold it."], "conventions": "Edges, levels and orbitals count from each functional's own valence edge of Si₀.₇₅Ge₀.₂₅, where that layer comes nearest to the defect. A formation energy has the Fermi level there, and exchanges atoms with Ge. A solid element has its r²SCAN structure, a dense k-mesh, and no spin unless it's Cr, Mn, Fe, Co or Ni. Atoms keep their numbers in the clean stack. The near atoms' places count from the defect's centre, with z across the layers. Each is at its periodic image nearest that, so a bond may cross the cell's edge. An IAO charge is an atom's charge in our DFT code's intrinsic atomic orbitals. A distortion includes any shift of whole layers against each other, which so small a cell can exaggerate.", "the_site_in_the_clean_stack_in_HSE06": {"atoms": [{"atom": "Ge70", "bonds_angstrom": ["Si 2.388", "Si 2.394", "Ge 2.439", "Ge 2.446"], "bond_angles_degrees": [108.9, 109.0, 109.0, 109.3, 110.3, 110.4], "iao_charge": -0.04}], "distances_between_its_neighbours_angstrom": [3.92, 3.93, 3.93, 3.94, 3.97, 3.97]}, "band_edges_eV": {"HSE06": {"Si₀.₇₅Ge₀.₂₅": {"valence": 0.0, "conduction": 1.01}, "Si": {"valence": -0.16, "conduction": 0.82}}, "HISS": {"Si₀.₇₅Ge₀.₂₅": {"valence": 0.0, "conduction": 1.27}, "Si": {"valence": -0.18, "conduction": 1.08}}, "TASK": {"Si₀.₇₅Ge₀.₂₅": {"valence": 0.0, "conduction": 0.94}, "Si": {"valence": -0.14, "conduction": 0.71}}, "r²SCAN": {"Si₀.₇₅Ge₀.₂₅": {"valence": 0.0, "conduction": 0.67}, "Si": {"valence": -0.14, "conduction": 0.47}}, "G₀W₀ from HSE06, in the bulk crystal, on HSE06's scale, with no like correction to the defect's levels": {"known_error": "G₀W₀'s edges aren't shown to be better than the hybrids'. It has no vertex terms or vibrations, its gap of Si is 1.41 eV, or 26% over the 1.12 measured at room temperature, and a start from r²SCAN made seven crystals' gaps 6 to 15% narrower.", "Si₀.₇₅Ge₀.₂₅": {"valence": -0.55, "conduction": 0.72}, "Si": {"valence": -0.71, "conduction": 0.55}}}, "lowest held charges as the Fermi level rises through the gap of Si₀.₇₅Ge₀.₂₅": {"HSE06": ["+1", "0", "−1", "−2"], "HISS": ["+2", "+1", "0", "−1", "−2"], "TASK": ["0", "−1", "−2"], "r²SCAN": ["0", "−1", "−2"]}, "charge_transition_levels": [{"charges": "+2/+1", "eV": {"HSE06": -0.08, "HISS": 0.01, "TASK": -0.26, "r²SCAN": -0.2}, "against Si₀.₇₅Ge₀.₂₅": {"under the valence edge": ["HSE06", "TASK", "r²SCAN"], "in the gap": ["HISS"]}, "in_HSE06": {"both_charges_can_be_the_lowest": true, "mass_weighted_distortion_angstrom_root_u": 4.5, "from the edges of Si₀.₇₅Ge₀.₂₅, eV": {"over_valence": -0.08, "under_conduction": 1.09}, "from the edges of Si, eV": {"over_valence": 0.08, "under_conduction": 0.9}, "at the fixed atoms of charge +2": {"vertical_level_eV": 0.05, "relaxation_energy_eV": 0.13}, "at the fixed atoms of charge +1": {"vertical_level_eV": -0.24, "relaxation_energy_eV": 0.16}, "eV in a cell of twice the area": -0.08}}, {"charges": "+1/0", "eV": {"HSE06": 0.07, "HISS": 0.34, "TASK": -0.08, "r²SCAN": -0.03}, "against Si₀.₇₅Ge₀.₂₅": {"in the gap": ["HSE06", "HISS"], "under the valence edge": ["TASK", "r²SCAN"]}, "in_HSE06": {"both_charges_can_be_the_lowest": true, "mass_weighted_distortion_angstrom_root_u": 6.1, "from the edges of Si₀.₇₅Ge₀.₂₅, eV": {"over_valence": 0.07, "under_conduction": 0.94}, "from the edges of Si, eV": {"over_valence": 0.23, "under_conduction": 0.75}, "at the fixed atoms of charge +1": {"vertical_level_eV": 0.25, "relaxation_energy_eV": 0.18}, "at the fixed atoms of charge 0": {"vertical_level_eV": -0.19, "relaxation_energy_eV": 0.26}, "eV in a cell of twice the area": 0.05}}, {"charges": "0/−1", "eV": {"HSE06": 0.44, "HISS": 0.59, "TASK": 0.31, "r²SCAN": 0.25}, "against Si₀.₇₅Ge₀.₂₅": {"in the gap": ["HSE06", "HISS", "TASK", "r²SCAN"]}, "in_HSE06": {"both_charges_can_be_the_lowest": true, "from the edges of Si₀.₇₅Ge₀.₂₅, eV": {"over_valence": 0.44, "under_conduction": 0.57}, "from the edges of Si, eV": {"over_valence": 0.6, "under_conduction": 0.38}, "at the fixed atoms of charge 0": {"vertical_level_eV": 0.6, "relaxation_energy_eV": 0.16}, "at the fixed atoms of charge −1": {"vertical_level_eV": 0.31, "relaxation_energy_eV": 0.13}, "eV in a cell of twice the area": 0.45}}, {"charges": "−1/−2", "eV": {"HSE06": 0.58, "HISS": 0.89, "TASK": 0.43, "r²SCAN": 0.38}, "against Si₀.₇₅Ge₀.₂₅": {"in the gap": ["HSE06", "HISS", "TASK", "r²SCAN"]}, "in_HSE06": {"both_charges_can_be_the_lowest": true, "note": "The two charges differ in their bonds, so the distortion and any relaxation energy include that rebonding, which may have a barrier.", "from the edges of Si₀.₇₅Ge₀.₂₅, eV": {"over_valence": 0.58, "under_conduction": 0.42}, "from the edges of Si, eV": {"over_valence": 0.75, "under_conduction": 0.23}, "at the fixed atoms of charge −1": {"vertical_level_eV": 0.92, "relaxation_energy_eV": 0.34}, "at the fixed atoms of charge −2": {"vertical_level_eV": 0.45, "relaxation_energy_eV": 0.13}, "eV in a cell of twice the area": 0.58}}], "U = E(q+1) + E(q−1) − 2E(q), in eV, by q": {"+1": {"HSE06": 0.15, "HISS": 0.32, "TASK": 0.17, "r²SCAN": 0.17}, "0": {"HSE06": 0.37, "HISS": 0.25, "TASK": 0.39, "r²SCAN": 0.29}, "−1": {"HSE06": 0.15, "HISS": 0.3, "TASK": 0.13, "r²SCAN": 0.12}}, "charge_states": [{"charge": "+2", "formation_energy_eV": {"HSE06": 3.85, "HISS": 4.13, "r²SCAN": 3.84}, "in_HSE06": {"net_spin_moment_mu_B": 0, "atoms": [{"atom": "Si60", "bonds_angstrom": {"Si50": 2.363, "Ge45": 2.398, "Ge65": 2.406}, "bond_angles_degrees": [108.6, 109.0, 110.4], "iao_charge": 0.06, "iao_charge_in_the_clean_stack": 0.07}, {"atom": "Si76", "bonds_angstrom": {"Si61": 2.353, "Si85": 2.359, "Ge86": 2.391}, "bond_angles_degrees": [108.3, 110.0, 111.7], "iao_charge": 0.05, "iao_charge_in_the_clean_stack": 0.04}, {"atom": "Ge53", "bonds_angstrom": {"Si63": 2.407, "Si46": 2.412, "Ge42": 2.467}, "bond_angles_degrees": [107.2, 108.6, 109.1], "iao_charge": -0.03, "iao_charge_in_the_clean_stack": -0.04}, {"atom": "Ge72", "bonds_angstrom": {"Si82": 2.39, "Si62": 2.39, "Si90": 2.393}, "bond_angles_degrees": [112.3, 112.5, 113.2], "iao_charge": 0.03, "iao_charge_in_the_clean_stack": -0.07}], "distances_across_the_defect_angstrom": {"Si60–Ge53": 3.72, "Si76–Ge53": 3.76, "Si60–Si76": 3.82, "Ge53–Ge72": 3.95, "Si60–Ge72": 3.95, "Si76–Ge72": 4.02}, "largest_move_of_a_host_atom_angstrom": {"within 5 Å": 0.14, "beyond": 0.05}, "localised_orbitals": [{"eV": 0.11, "spin": "both", "filling": 0.0, "share_on_the_near_atoms": 0.61, "largest_shares": {"Ge72": 0.2, "Si76": 0.14, "Ge53": 0.06}}, {"eV": 0.14, "spin": "both", "filling": 0.0, "share_on_the_near_atoms": 0.62, "largest_shares": {"Si76": 0.14, "Ge53": 0.11, "Ge72": 0.1, "Si60": 0.08}}, {"eV": 0.18, "spin": "both", "filling": 0.0, "share_on_the_near_atoms": 0.62, "largest_shares": {"Si60": 0.21, "Ge53": 0.12, "Ge72": 0.06, "Si76": 0.04}}], "included_correction_for_periodic_images_eV": 0.16, "near_atoms_angstrom": {"Ge53": [1.77, 0.62, -1.32], "Si60": [-1.73, -0.62, -1.37], "Si76": [-0.6, 1.84, 1.33], "Ge72": [0.69, -1.97, 1.44], "Si85": [-2.39, 1.17, 2.71], "Ge65": [-3.6, -1.23, 0.02], "Ge45": [-2.38, 1.25, -2.73], "Si61": [-1.19, 3.66, -0.04], "Si50": [-1.15, -2.46, -2.73], "Ge86": [1.25, 2.43, 2.72], "Si63": [3.67, 1.21, 0.03], "Ge42": [2.45, -1.28, -2.74], "Si46": [1.21, 2.49, -2.75], "Si90": [-1.24, -2.47, 2.77], "Si62": [1.28, -3.73, -0.06], "Si82": [2.53, -1.24, 2.77], "Si100": [-1.79, -0.62, 4.11]}}, "change of HSE06's formation energy in a cell of twice the area, eV": 0.05}, {"charge": "+1", "formation_energy_eV": {"HSE06": 3.76, "HISS": 4.15, "r²SCAN": 3.64}, "in_HSE06": {"net_spin_moment_mu_B": 1, "atoms": [{"atom": "Si60", "bonds_angstrom": {"Ge45": 2.41, "Ge65": 2.425, "Si50": 2.446}, "bond_angles_degrees": [101.7, 103.6, 106.8], "iao_charge": 0.02, "iao_charge_in_the_clean_stack": 0.07}, {"atom": "Si76", "bonds_angstrom": {"Si61": 2.367, "Si85": 2.383, "Ge86": 2.474}, "bond_angles_degrees": [100.5, 102.7, 109.2], "iao_charge": 0.0, "iao_charge_in_the_clean_stack": 0.04}, {"atom": "Ge53", "bonds_angstrom": {"Si63": 2.376, "Si46": 2.389, "Ge42": 2.437}, "bond_angles_degrees": [111.5, 114.0, 114.9], "iao_charge": 0.09, "iao_charge_in_the_clean_stack": -0.04}, {"atom": "Ge72", "bonds_angstrom": {"Si62": 2.395, "Si82": 2.396, "Si90": 2.408}, "bond_angles_degrees": [107.6, 107.9, 108.7], "iao_charge": -0.13, "iao_charge_in_the_clean_stack": -0.07}], "distances_across_the_defect_angstrom": {"Si60–Si76": 3.21, "Si60–Ge72": 3.67, "Si76–Ge72": 3.74, "Si60–Ge53": 3.79, "Si76–Ge53": 3.81, "Ge53–Ge72": 4.02}, "largest_move_of_a_host_atom_angstrom": {"within 5 Å": 0.38, "beyond": 0.13}, "hirshfeld_spins": {"Ge72": 0.41, "Si76": 0.08}, "hyperfine_couplings_MHz": [{"atom": "Ge72", "isotope": "Ge-73", "isotropic": -143.3, "principal_values": [-186.1, -122.1, -121.7]}, {"atom": "Si76", "isotope": "Si-29", "isotropic": -86.3, "principal_values": [-102.1, -79.6, -77.2]}, {"atom": "Si60", "isotope": "Si-29", "isotropic": -37.3, "principal_values": [-40.6, -36.7, -34.8]}, {"atom": "Si77", "isotope": "Si-29", "isotropic": -25.5, "principal_values": [-34.9, -21.2, -20.3]}], "localised_orbitals": [{"eV": -0.29, "spin": "up", "filling": 1.0, "share_on_the_near_atoms": 0.48, "largest_shares": {"Ge72": 0.19, "Si76": 0.05, "Si60": 0.04, "Si62": 0.03}}, {"eV": 0.3, "spin": "down", "filling": 0.0, "share_on_the_near_atoms": 0.62, "largest_shares": {"Ge53": 0.3, "Si76": 0.05, "Si60": 0.05}}, {"eV": 0.33, "spin": "up", "filling": 0.0, "share_on_the_near_atoms": 0.61, "largest_shares": {"Ge53": 0.34}}, {"eV": 0.47, "spin": "up", "filling": 0.0, "share_on_the_near_atoms": 0.62, "largest_shares": {"Si60": 0.21, "Si76": 0.17, "Si50": 0.06, "Ge86": 0.04}}], "included_correction_for_periodic_images_eV": 0.04, "near_atoms_angstrom": {"Si60": [-1.63, -0.43, -1.16], "Si76": [-0.68, 1.64, 1.1], "Ge72": [0.65, -1.85, 1.35], "Ge53": [1.98, 0.7, -1.46], "Si50": [-1.14, -2.34, -2.6], "Ge86": [1.15, 2.33, 2.61], "Si85": [-2.4, 1.15, 2.68], "Ge65": [-3.59, -1.21, 0.04], "Ge45": [-2.39, 1.26, -2.7], "Si61": [-1.21, 3.65, -0.03], "Si90": [-1.19, -2.5, 2.76], "Si63": [3.72, 1.21, 0.07], "Ge42": [2.48, -1.3, -2.76], "Si82": [2.49, -1.31, 2.77], "Si62": [1.28, -3.73, 0.0], "Si46": [1.21, 2.54, -2.78], "Si100": [-1.79, -0.65, 4.08]}}, "change of HSE06's formation energy in a cell of twice the area, eV": 0.05}, {"charge": "0", "formation_energy_eV": {"HSE06": 3.84, "HISS": 4.48, "r²SCAN": 3.61}, "in_HSE06": {"net_spin_moment_mu_B": 0, "atoms": [{"atom": "Si60", "bonds_angstrom": {"Ge45": 2.411, "Ge65": 2.416, "Si50": 2.528}, "bond_angles_degrees": [98.5, 99.8, 106.5], "iao_charge": 0.04, "iao_charge_in_the_clean_stack": 0.07}, {"atom": "Si76", "bonds_angstrom": {"Si85": 2.37, "Si61": 2.371, "Ge86": 2.539}, "bond_angles_degrees": [97.4, 98.3, 108.8], "iao_charge": 0.01, "iao_charge_in_the_clean_stack": 0.04}, {"atom": "Ge53", "bonds_angstrom": {"Si63": 2.394, "Ge42": 2.454, "Si46": 2.526}, "bond_angles_degrees": [102.4, 102.5, 106.9], "iao_charge": -0.05, "iao_charge_in_the_clean_stack": -0.04}, {"atom": "Ge72", "bonds_angstrom": {"Si82": 2.402, "Si62": 2.405, "Si90": 2.513}, "bond_angles_degrees": [100.9, 101.9, 106.6], "iao_charge": -0.12, "iao_charge_in_the_clean_stack": -0.07}], "distances_across_the_defect_angstrom": {"Si60–Si76": 2.89, "Ge53–Ge72": 3.21, "Si60–Ge53": 3.5, "Si60–Ge72": 3.52, "Si76–Ge53": 3.53, "Si76–Ge72": 3.61}, "largest_move_of_a_host_atom_angstrom": {"within 5 Å": 0.53, "beyond": 0.19}, "localised_orbitals": [{"eV": -0.18, "spin": "both", "filling": 1.0, "share_on_the_near_atoms": 0.44, "largest_shares": {"Ge72": 0.08, "Ge53": 0.06, "Si76": 0.05, "Si60": 0.04}}, {"eV": 0.61, "spin": "both", "filling": 0.0, "share_on_the_near_atoms": 0.62, "largest_shares": {"Ge53": 0.18, "Ge72": 0.15, "Si46": 0.06, "Si90": 0.06}}, {"eV": 0.88, "spin": "both", "filling": 0.0, "share_on_the_near_atoms": 0.59, "largest_shares": {"Si60": 0.17, "Si76": 0.15, "Si50": 0.07, "Ge86": 0.05}}], "included_correction_for_periodic_images_eV": 0.0, "near_atoms_angstrom": {"Si60": [-1.65, -0.31, -1.04], "Si76": [-0.81, 1.57, 0.99], "Ge53": [1.77, 0.41, -1.12], "Ge72": [0.78, -1.67, 1.12], "Ge86": [1.09, 2.29, 2.52], "Si50": [-1.13, -2.28, -2.53], "Si90": [-1.11, -2.38, 2.61], "Si46": [1.21, 2.36, -2.61], "Si85": [-2.43, 1.2, 2.68], "Ge65": [-3.63, -1.18, 0.03], "Ge45": [-2.41, 1.27, -2.69], "Si61": [-1.24, 3.67, -0.03], "Si63": [3.72, 1.18, 0.03], "Ge42": [2.51, -1.29, -2.73], "Si82": [2.52, -1.3, 2.73], "Si62": [1.32, -3.72, -0.02], "Si100": [-1.77, -0.62, 4.04]}}, "change of HSE06's formation energy in a cell of twice the area, eV": 0.03, "higher_forms_without_the_electronic_search": {"HSE06": [{"eV_higher": 0.01, "net_spin_moment_mu_B": 2}], "r²SCAN": [{"eV_higher": 0.01, "net_spin_moment_mu_B": 2}]}}, {"charge": "−1", "formation_energy_eV": {"HSE06": 4.28, "HISS": 5.07, "r²SCAN": 3.86}, "in_HSE06": {"net_spin_moment_mu_B": 1, "atoms": [{"atom": "Si60", "bonds_angstrom": {"Ge45": 2.437, "Ge65": 2.443, "Si50": 2.544}, "bond_angles_degrees": [96.3, 97.5, 104.3], "iao_charge": 0.08, "iao_charge_in_the_clean_stack": 0.07}, {"atom": "Si76", "bonds_angstrom": {"Si61": 2.379, "Si85": 2.386, "Ge86": 2.546}, "bond_angles_degrees": [96.6, 97.7, 108.9], "iao_charge": 0.03, "iao_charge_in_the_clean_stack": 0.04}, {"atom": "Ge53", "bonds_angstrom": {"Si63": 2.396, "Si46": 2.44, "Ge42": 2.456}, "bond_angles_degrees": [103.7, 106.0, 106.5], "iao_charge": -0.12, "iao_charge_in_the_clean_stack": -0.04}, {"atom": "Ge72", "bonds_angstrom": {"Si62": 2.414, "Si82": 2.421, "Si90": 2.455}, "bond_angles_degrees": [99.7, 100.2, 101.6], "iao_charge": -0.27, "iao_charge_in_the_clean_stack": -0.07}], "distances_across_the_defect_angstrom": {"Si60–Si76": 2.75, "Si60–Ge72": 3.31, "Si60–Ge53": 3.41, "Ge53–Ge72": 3.48, "Si76–Ge72": 3.5, "Si76–Ge53": 3.51}, "largest_move_of_a_host_atom_angstrom": {"within 5 Å": 0.64, "beyond": 0.22}, "hirshfeld_spins": {"Ge53": 0.32, "Ge72": 0.09, "Si46": 0.07}, "hyperfine_couplings_MHz": [{"atom": "Ge53", "isotope": "Ge-73", "isotropic": -177.6, "principal_values": [-209.8, -162.2, -160.9]}, {"atom": "Ge72", "isotope": "Ge-73", "isotropic": -91.2, "principal_values": [-98.5, -88.2, -86.9]}, {"atom": "Si46", "isotope": "Si-29", "isotropic": -37.5, "principal_values": [-52.5, -31.0, -29.1]}, {"atom": "Si90", "isotope": "Si-29", "isotropic": -39.3, "principal_values": [-52.2, -33.4, -32.4]}], "localised_orbitals": [{"eV": 0.08, "spin": "up", "filling": 1.0, "share_on_the_near_atoms": 0.51, "largest_shares": {"Ge53": 0.09, "Ge72": 0.08, "Si76": 0.06, "Si60": 0.05}}, {"eV": 0.22, "spin": "down", "filling": 1.0, "share_on_the_near_atoms": 0.58, "largest_shares": {"Ge72": 0.18, "Si76": 0.06, "Ge53": 0.04, "Si62": 0.04}}, {"eV": 0.3, "spin": "up", "filling": 1.0, "share_on_the_near_atoms": 0.58, "largest_shares": {"Ge72": 0.16, "Ge53": 0.14, "Si90": 0.06, "Si46": 0.05}}, {"eV": 0.94, "spin": "down", "filling": 0.0, "share_on_the_near_atoms": 0.62, "largest_shares": {"Ge53": 0.25, "Ge72": 0.08, "Si46": 0.06, "Si90": 0.04}}, {"eV": 1.21, "spin": "down", "filling": 0.0, "share_on_the_near_atoms": 0.39, "largest_shares": {"Si60": 0.11, "Si76": 0.09, "Si50": 0.05, "Ge86": 0.03}}], "included_correction_for_periodic_images_eV": 0.04, "near_atoms_angstrom": {"Si60": [-1.55, -0.28, -0.96], "Si76": [-0.8, 1.54, 0.96], "Ge72": [0.6, -1.66, 1.14], "Ge53": [1.74, 0.58, -1.26], "Si50": [-1.1, -2.25, -2.5], "Ge86": [1.09, 2.26, 2.51], "Ge65": [-3.58, -1.19, 0.05], "Ge45": [-2.36, 1.27, -2.66], "Si85": [-2.42, 1.16, 2.67], "Si90": [-1.12, -2.48, 2.69], "Si61": [-1.22, 3.66, -0.04], "Si82": [2.43, -1.35, 2.7], "Si63": [3.7, 1.18, -0.01], "Si46": [1.26, 2.47, -2.72], "Ge42": [2.52, -1.24, -2.72], "Si62": [1.3, -3.7, 0.06], "Si100": [-1.78, -0.66, 4.04]}}, "change of HSE06's formation energy in a cell of twice the area, eV": 0.03, "higher_forms_without_the_electronic_search": {"r²SCAN": [{"eV_higher": 0.04, "net_spin_moment_mu_B": 1}]}}, {"charge": "−2", "formation_energy_eV": {"HSE06": 4.86, "HISS": 5.96, "r²SCAN": 4.24}, "in_HSE06": {"net_spin_moment_mu_B": 0, "atoms": [{"atom": "Si60", "bonds_angstrom": {"Si76": 2.617, "Ge45": 2.636, "Ge65": 2.674, "Ge53": 2.682, "Ge72": 2.726}, "iao_charge": 0.15, "iao_charge_in_the_clean_stack": 0.07}, {"atom": "Si76", "bonds_angstrom": {"Si61": 2.365, "Si85": 2.366, "Ge86": 2.49, "Si60": 2.617}, "bond_angles_degrees": [99.5, 99.7, 107.9, 108.1, 109.9, 130.6], "iao_charge": -0.04, "iao_charge_in_the_clean_stack": 0.04}, {"atom": "Ge53", "bonds_angstrom": {"Si46": 2.414, "Ge42": 2.462, "Si63": 2.466, "Si60": 2.682}, "bond_angles_degrees": [98.5, 101.0, 106.8, 106.9, 107.0, 134.2], "iao_charge": -0.15, "iao_charge_in_the_clean_stack": -0.04}, {"atom": "Ge72", "bonds_angstrom": {"Si62": 2.414, "Si90": 2.416, "Si82": 2.468, "Si60": 2.726}, "bond_angles_degrees": [99.0, 100.6, 106.5, 107.1, 107.5, 134.0], "iao_charge": -0.19, "iao_charge_in_the_clean_stack": -0.07}, {"atom": "Si50", "bonds_angstrom": {"Si32": 2.362, "Si52": 2.372, "Si40": 2.45}, "bond_angles_degrees": [101.2, 101.2, 108.9], "iao_charge": -0.08, "iao_charge_in_the_clean_stack": 0.0}], "distances_across_the_defect_angstrom": {"Si60–Si76": 2.62, "Si60–Ge53": 2.68, "Si60–Ge72": 2.73, "Si76–Ge53": 3.55, "Ge53–Ge72": 3.57, "Si76–Ge72": 3.6}, "new_bonds_angstrom": {"Ge53–Si60": 2.68, "Si60–Ge72": 2.73, "Si60–Si76": 2.62}, "broken_bonds_angstrom": {"Si50–Si60": 2.67}, "largest_move_of_a_host_atom_angstrom": {"within 5 Å": 1.19, "beyond": 0.25}, "localised_orbitals": [{"eV": 0.44, "spin": "both", "filling": 1.0, "share_on_the_near_atoms": 0.51, "largest_shares": {"Si50": 0.09, "Si76": 0.08, "Ge72": 0.08, "Ge45": 0.07}}, {"eV": 0.48, "spin": "both", "filling": 1.0, "share_on_the_near_atoms": 0.5, "largest_shares": {"Ge53": 0.1, "Ge65": 0.1, "Ge72": 0.05, "Si60": 0.04}}], "included_correction_for_periodic_images_eV": 0.17, "near_atoms_angstrom": {"Si60": [-0.93, -0.29, -0.71], "Si76": [-0.8, 1.62, 1.07], "Ge53": [1.54, 0.54, -1.37], "Ge72": [0.43, -1.76, 1.13], "Si50": [-1.04, -2.26, -2.5], "Ge45": [-2.19, 1.16, -2.52], "Ge65": [-3.36, -1.13, 0.01], "Ge86": [1.07, 2.33, 2.56], "Si63": [3.55, 1.15, -0.07], "Si82": [2.34, -1.3, 2.62], "Si85": [-2.46, 1.2, 2.7], "Si61": [-1.23, 3.67, -0.01], "Si90": [-1.21, -2.52, 2.74], "Si62": [1.28, -3.72, 0.01], "Si46": [1.29, 2.48, -2.78], "Ge42": [2.54, -1.23, -2.76], "Si100": [-1.82, -0.65, 4.04], "Si52": [-0.54, -4.29, -1.37], "Si32": [0.65, -1.84, -4.09], "Si40": [-2.88, -2.98, -3.95]}}, "change of HSE06's formation energy in a cell of twice the area, eV": 0.03, "higher_forms_without_the_electronic_search": {"r²SCAN": [{"eV_higher": 0.18, "net_spin_moment_mu_B": 0, "new_bonds_angstrom": {"Si60–Si76": 2.63}}]}}], "charges_tried_and_not_held": {"HSE06": {"−3": "an electron lay in the stack's own empty states, wholly or in part"}, "r²SCAN": {"−3": "an electron lay in the stack's own empty states, wholly or in part", "−4": "an electron lay in the stack's own empty states, wholly or in part"}}, "agreement_of_the_functionals": {"formation_energies_of_one_sign": "5 of 5"}, "run_times": ["r²SCAN relaxation in our DFT code, 55 runs (239 to 240 atoms): 57 to 3,260 s each on 16 vCPUs (AMD EPYC, AMD EPYC 9755, Intel Xeon).", "search of the defect's forms with the learned potential PET-MAD, 2 runs (239 atoms): 300 to 317 s each on 16 vCPUs (AMD EPYC, Intel Xeon).", "r²SCAN single point with a search for lower states in our DFT code, 6 runs (239 to 240 atoms): 108 to 526 s each on 16 vCPUs (AMD EPYC, Intel Xeon 6975P-C).", "r²SCAN rough single points on the proposed forms in our DFT code, 8 runs (239 atoms): 59 to 531 s each on 16 vCPUs (AMD EPYC, Intel Xeon, Intel Xeon 6975P-C).", "relaxations with a learned potential, and not DFT, 10 runs (239 atoms): 4 to 13 s each on one shared H100.", "r²SCAN single point with a search for lower states in our DFT code, 4 runs (239 atoms): 14 to 18 s each on one H100.", "HSE06 relaxation in our DFT code (240 atoms): 16 s on one H200.", "HSE06 single point with a search for lower states in our DFT code (240 atoms): 34 s on one H200.", "HSE06 relaxation in our DFT code, 4 runs (239 atoms): 395 to 970 s each on 16 vCPUs (Intel Xeon).", "HSE06 relaxation in our DFT code, 6 runs (239 atoms): 406 to 961 s each on 32 vCPUs (AMD EPYC, Intel Xeon).", "HSE06 single point with a search for lower states in our DFT code, 5 runs (239 atoms): 820 to 2,337 s each on 32 vCPUs (AMD EPYC, Intel Xeon).", "r²SCAN relaxation in our DFT code, 4 runs (239 atoms): 15 to 17 s each on one H100.", "HSE06 relaxation in our DFT code, 11 runs (239 to 480 atoms): 16 to 157 s each on one H100.", "HSE06 single point with a search for lower states in our DFT code, 12 runs (239 atoms): 38 to 140 s each on one H100.", "HISS single point with a search for lower states in our DFT code, 5 runs (239 atoms): 50 to 78 s each on one H100.", "HISS single point with a search for lower states in our DFT code (240 atoms): 56 s on one H200.", "TASK single point with a search for lower states in our DFT code, 4 runs (239 atoms): 13 to 18 s each on one H100.", "TASK single point with a search for lower states in our DFT code, 2 runs (239 to 240 atoms): 107 to 156 s each on 16 vCPUs (AMD EPYC)."]}